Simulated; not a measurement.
{"step": "Ti(NH3)F* → Ti(NH2)(HF)*", "face": "TiN(100)", "about": "Part of a network of reactions for the thermal atomic layer deposition of TiN on itself. The slab was cut from the crystal at rev-vdW-DF2's lattice (a = 4.230 Å), and is 6.4 Å thick, with its lowest 50% of atoms held and N and Ti outermost. In rev-vdW-DF2 it had the lowest surface energy of 6 endings with the film's own formula, of 6 low-index faces that aren't polar, each in its smallest cell. In rev-vdW-DF2's tests of this slab with Cl, CO and an adatom, a finer k-mesh than the energies' moved an energy of adsorption by up to 0.03 eV (1.4%), a wider cell (where the site was the same) by 0.010 eV (0.5%), and more held layers by 0.12 eV (6.2%), where the percentages are of those energies' mean size. Its low work function can bring the program's warning of density in the vacuum, but 7.5 Å more vacuum moved the energies of NH₃, NH₂ and Br by under 0.001 eV (0.1% of their binding). Vibrations are taken on a rigid slab, so by the reduced mass the stretch of a bond to one of its N, other than H's, can be a quarter or more too low.", "method": "Plane-wave PAW DFT in our DFT code. rev-vdW-DF2 made the structures and vibrations, from starts that learned potentials proposed, and r²SCAN+rVV10, optB88-vdW and RPBE are single points on those structures. optB88-vdW is close kin to rev-vdW-DF2, so their agreement shows little, and RPBE has no dispersion, so it binds large fragments too weakly. A star marks what is adsorbed. Each fragment is alone in its cell on a clean face, where a film that grows is crowded and rough. Energies are electronic, with no zero-point energy unless they say so. The slab is Ti48N48, with its lowest 48 atoms held, in a cell of 1.07 nm² by 25 Å, with a dipole correction. Its k-mesh is 2×2 shifted for structures and 3×3 for energies, which are extrapolated from a Gaussian smearing of 0.2 eV. Each energy had a search for lower electronic states. rev-vdW-DF2's also tested for a magnet, and the other methods have spin only where it found one. Wavenumbers are with the slab held still, so by the reduced mass the stretch of a bond to one of its atoms is too low, by up to about half where that atom is much the lighter. Reactants and products are each at their lowest found, and apart, from runs that aren't among those timed here. Atoms count as bonded within 1.22 times the sum of their covalent radii plus 0.1 Å, and hollows of different stacking aren't told apart.", "search": "The learned potential PET-MAD began 36 scans and 80 guesses with the bonds half made, and refined the lowest, which it also tried at 24 other places. Another learned potential climbed from 32 copies of the lowest tops. DFT tried 1 of the lowest paths, and a lower one may exist. Moves between sites and conformers are taken to be faster than the step. One calculator jumped between all these structures, which is the likely cause of any warning on its trajectory's energy.", "known_errors": ["Against 15 barriers of small molecules on Ru, Rh, Ir and NiAl, derived from measurements (three are those of functionals that match molecular beams, one of them RPBE), the mean absolute error was 0.41 eV (46% of the mean size) in rev-vdW-DF2, 0.50 (55%) in r²SCAN+rVV10, 0.35 (39%) in optB88-vdW and 0.16 (18%) in RPBE. On average rev-vdW-DF2 put the 7 from the gas 0.56 eV (77%) too low, the 5 splittings on the surface 0.29 eV (31%) too low and the 3 recombinations 0.28 eV (22%) too high. In rev-vdW-DF2, 29 differences between them of over 0.2 eV (0.87 on average) were 58% off, and 86% had the right sign. So rev-vdW-DF2 missed our pass mark (0.2 eV and 25%, with differences under 50% off and 85% right in sign). RPBE met it. Trends between faces are barely tested. No measured case had a halogen, a precursor or a large ligand, or was on Mo or a silicide.", "In all 26 whole reactions that were checked against tabulated enthalpies (of metal halides, carbonyls and RuO₄), all four methods put the way from the gaseous precursor to the film too far uphill, by a mean 1.6 to 1.9 eV a molecule (47% to 57% of the mean size). Their spread doesn't show this error, and how it's shared among the steps is unknown.", "A random 162 steps were searched again on PET-MAD alone, about three times as hard and from another seed. In rev-vdW-DF2 its top was over 0.1 eV lower (about 14% of a typical barrier) in 24, and that much higher in 11. Only 10 of the lower ones were converged saddles that lead to the products, and those were at most 0.5 eV lower.", "As a test of the program alone, VASP made r²SCAN+rVV10 single points on the same structures for 1099 steps of smaller fragments without spin. Its barriers differed from our DFT code's by a mean 0.004 eV (0.6% of their mean size), and by at most 0.03."], "outcome": "On the lowest proposed path DFT couldn't converge this step's saddle, so the barrier is only an estimate, which may be too high or too low. The top is no stationary point: DFT relaxed it with its reacting coordinates held where PET-MAD's path was highest, and with springs on any other bond within the adsorbate that was about to part. Its distances from the slab were held too, as a first relaxation slid away from that point or was otherwise unsound. ", "in_rev-vdW-DF2": {"apart": {"Ti(NH3)F*": "Ti to 1 N and 4 Ti; F to 1 Ti"}, "at_the_top": {"bonds_to_the_slab_Å": {"Ti1–N(s)": [1.88], "Ti1–Ti(s)": [2.81, 2.87, 2.97, 3.06], "N3–Ti(s)": [2.32]}, "own_bonds_Å": {"Ti1–F2": 2.23, "Ti1–N3": 2.01, "N3–H4": 1.02, "F2–H5": 0.95, "N3–H6": 1.03}, "bader_charge_e": 0.33, "bader_charges_e": {"Ti1": 1.03, "F2": -0.76, "N3": -1.3, "H4": 0.34, "H5": 0.69, "H6": 0.33}, "work_function_eV": {"clean": 3.17, "with_it": 2.6}, "d_band_centre_of_the_bonded_atoms_when_clean_eV": 0.79, "moment_of_the_cell_μB": 0.86, "largest_move_of_a_slab_atom_Å": 0.13, "wavenumbers_cm-1": "193i 114i 34 104 118 146 182 222 339 383 433 515 564 576 1445 3318 3411 3616", "structure_Å": "Ti1 0.00 0.00 1.85; F2 -0.61 -0.22 3.98; N3 1.87 0.62 2.27; H4 2.15 1.56 2.57; H5 0.15 0.09 4.45; H6 2.56 -0.06 2.60; Ti(s) -0.50 2.31 -0.09; Ti(s) -2.23 -0.24 -0.11; Ti(s) 0.37 -2.00 -0.09; Ti(s) 2.07 0.61 -0.04; N(s) -0.07 0.15 -0.02"}}, "notes": ["Ti(NH2)(HF)* has no energy, as it relaxed to TiH(NH2)F*."], "run_times": ["a search for a fragment's poses with the learned potential PET-MAD (102 atoms): 333 s on 16 vCPUs (AMD EPYC).", "a search for a step's saddles with the learned potential PET-MAD (102 atoms): 1,271 s on 16 vCPUs (Intel Xeon).", "rev-vdW-DF2 search for a saddle and its ends in our DFT code, with the learned potential PET-MAD choosing the steps (102 atoms): 4,362 s on 16 vCPUs (Intel Xeon).", "rev-vdW-DF2 relaxation of a slab in our DFT code (96 atoms): 72 s on 16 vCPUs (Intel Xeon).", "rev-vdW-DF2 single point on a slab in our DFT code, with a search for lower electronic states, 2 runs (96 atoms): 53 to 339 s each on 16 vCPUs (AMD EPYC, Intel Xeon).", "r²SCAN+rVV10 single point on a slab in our DFT code, with a search for lower electronic states (96 atoms): 141 s on 16 vCPUs (AMD EPYC).", "optB88-vdW single point on a slab in our DFT code, with a search for lower electronic states (96 atoms): 53 s on 16 vCPUs (AMD EPYC).", "RPBE single point on a slab in our DFT code, with a search for lower electronic states (96 atoms): 125 s on 16 vCPUs (Intel Xeon).", "searches for saddles and their ends with a learned potential, and not DFT (102 atoms): 46 s on one shared H100.", "rev-vdW-DF2 relaxation of a held top in our DFT code, with the learned potential PET-MAD choosing the steps (102 atoms): 371 s on 16 vCPUs (AMD EPYC).", "rev-vdW-DF2 single point on a slab in our DFT code, with a search for lower electronic states (102 atoms): 838 s on 32 vCPUs (Intel Xeon).", "r²SCAN+rVV10 single point on a slab in our DFT code, with a search for lower electronic states (102 atoms): 384 s on 32 vCPUs (Intel Xeon).", "optB88-vdW single point on a slab in our DFT code, with a search for lower electronic states (102 atoms): 389 s on 32 vCPUs (AMD EPYC).", "RPBE single point on a slab in our DFT code, with a search for lower electronic states (102 atoms): 177 s on 32 vCPUs (AMD EPYC).", "rev-vdW-DF2 force constants of an adsorbate by finite differences in our DFT code (102 atoms): 955 s on 16 vCPUs (AMD EPYC)."]}